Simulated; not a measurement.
{"formula": "BaB2O4", "space_group": "R-3c", "property": "Seebeck coefficient against doping and temperature", "of": {"carriers": "holes"}, "method": {"name": "Boltzmann equation at a constant relaxation time, on r²SCAN's bands with spin–orbit coupling", "program": "The DFT code and BoltzTraP2 26.3.1", "known_error": "In our only tests with gaps over 1 eV in r²SCAN, on three oxides and TiCoSb, whose gaps reach 2.2 eV, it fell short of all 14 measured coefficients, typically by a third. Our checks add no k-points between the lines that a note describes, so a value can occasionally be off by several times what they show, above all where many bands cross near an edge, as in a supercell."}, "notes": ["Each mass is that of one parabolic band with as many holes and the same conductivity or Seebeck coefficient.", "While one sign of carrier conducts, the coefficient depends on how the relaxation time changes with energy, and not on its length. The second set of values has scattering in proportion to the density of states, which in doped crystals missed measurements by more, nearly always falling short, and sometimes had the wrong sign.", "The highest power factor is sought among the dopings of 10¹⁷ to 10²¹ per cm³ that give the coefficient the carriers' own sign, and leave the Fermi level within 0.5 eV of the gap.", "Doping only moves the Fermi level in the static crystal's bands, which is crude at 10²¹ per cm³. Phonon drag and polarons are left out, and whether the crystal can be so doped or so heated isn't calculated.", "The remaining notes are on the crystal's structure and ground state.", "A real form can lie above another if it is made at high pressure or temperature. DFT can also misrank two forms, as r²SCAN puts rutile above anatase, and hcp Co above bcc.", "The gap in r²SCAN is typically 20 to 30% too narrow, by our tests."], "caution": "Some of these results are doubtful; see the notes after them.", "structure": {"cell": {"a": 7.247, "c": 39.425}, "sites": [["Ba", "6a", 0, 0, 0.25], ["Ba", "12c", 0, 0, 0.1506], ["B", "36f", 0.0347, 0.2115, 0.4621], ["O", "36f", 0.0098, 0.2704, 0.7974], ["O", "36f", 0.0333, 0.2051, 0.5388]], "relaxed_in": "r²SCAN", "starting_structure": "a measured one from the Crystallography Open Database"}, "values": {"net_doping_per_cm3": [1e+18, 1e+19, 1e+20, 1e+21], "seebeck_coefficient_microvolt_per_K": {"300 K": [717, 519, 320, 116], "600 K": [754, 555, 356, 153], "900 K": [778, 580, 381, 179]}, "seebeck_coefficient_with_scattering_by_density_of_states_microvolt_per_K": {"300 K": [704, 506, 306, 100], "600 K": [744, 545, 346, 144], "900 K": [774, 576, 377, 177]}, "seebeck_coefficient_by_axis_microvolt_per_K": {"a": {"300 K": [716, 518, 318, 114], "600 K": [752, 553, 354, 150], "900 K": [775, 577, 378, 176]}, "c": {"300 K": [765, 566, 368, 168], "600 K": [810, 612, 413, 212], "900 K": [836, 638, 439, 239]}}, "conductivity_over_relaxation_time_1e18_per_ohm_m_s": {"300 K": [0.0083, 0.082, 0.82, 7.3], "600 K": [0.0056, 0.056, 0.56, 4.9], "900 K": [0.004, 0.04, 0.4, 3.5]}, "conductivity_over_relaxation_time_by_axis_1e18_per_ohm_m_s": {"a": {"300 K": [0.012, 0.12, 1.2, 11], "600 K": [0.0082, 0.082, 0.81, 7.0], "900 K": [0.0058, 0.058, 0.57, 5.0]}, "c": {"300 K": [0.00055, 0.0056, 0.056, 0.61], "600 K": [0.00058, 0.0058, 0.058, 0.58], "900 K": [0.00055, 0.0055, 0.055, 0.54]}}, "fermi_level_below_the_valence_band_top_eV": {"300 K": [-0.17, -0.11, -0.05, 0.03], "600 K": [-0.38, -0.26, -0.14, -0.01], "900 K": [-0.6, -0.43, -0.25, -0.05]}, "conductivity_mass_in_electron_masses": {"300 K": [3.4, 3.4, 3.4, 3.9], "600 K": [5.0, 5.0, 5.1, 5.8], "900 K": [7.0, 7.0, 7.0, 8.0]}, "seebeck_mass_in_electron_masses": {"300 K": [5.7, 5.6, 5.5, 4.3], "600 K": [3.8, 3.7, 3.7, 3.1], "900 K": [3.0, 3.0, 3.0, 2.7]}, "highest_power_factor_over_relaxation_time_1e10_W_per_m_K2_s": {"300 K": 12, "600 K": 12, "900 K": 12}, "doping_at_that_power_factor_per_cm3": {"300 K": 4e+20, "600 K": 6e+20, "900 K": 8e+20}, "seebeck_coefficient_at_that_power_factor_microvolt_per_K": {"300 K": 188, "600 K": 198, "900 K": 200}, "gap_of_these_bands_eV": 5.07}, "ground_state": {"method": "r²SCAN", "program": "dft", "energy_above_hull_meV_per_atom": 8, "magnetic_order": "none"}, "notes_on_the_results": {"notes": ["The bands have a gap of 5.07 eV, against a gap of 5.07 eV without spin–orbit coupling.", "The sums count the calculated bands' states within 1.2 eV of the band edges, with BoltzTraP2's limit on the Fermi function's argument (fd._FD_XMAX) set to 60. For the second set, our script finds the mean squared velocity at each energy in bins of 0.005 meV, on up to eight randomly shifted k-meshes.", "BoltzTraP2 interpolated the bands from 131 k-points that symmetry leaves distinct, and misses further points near the edges by about 2 meV. The crystal's lattice planes lie up to 13.1 Å apart, so each k-point near a band edge was put on a line of 12 across the zone, at right angles to those planes. As a check, the sums were repeated with lines of half as many, and with a Fourier series that is smoother from one line to the next, each time with other random shifts. That changes the given tables of Seebeck coefficients and conductivities by 4% or less, with a coefficient's size taken as at least 86 μV/K and at most 500.", "The values without an axis are for grains of all orientations side by side. It can conduct under 5% as well along c as it does at best, so the coefficient there is of little use.", "The remaining notes are on the crystal's structure and ground state.", "The crystal lies 8 meV per atom above another structure of this formula, one from our own calculations in space group P2_1/c."]}, "run_times": {"this_property": ["r²SCAN+SOC single point with band energies, 3 runs (42 atoms, 25 k-points): from 17 s (bands at 8 k-points) to 77 s (bands at 64 k-points) on 16 vCPUs (AMD EPYC), summing to 2.0 min.", "r²SCAN+SOC single point with band energies (42 atoms, 25 k-points, bands at 89 k-points): 1.8 min on 16 vCPUs (Intel Xeon).", "BoltzTraP2, band interpolation and Boltzmann transport, 3 runs (42 atoms, 23 bands): from 27 s (131 irreducible k-points) to 39 s (77 irreducible k-points) on 4 vCPUs (AMD EPYC), summing to 1.7 min.", "Together these used 68 vCPU-minutes."]}}